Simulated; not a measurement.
{"conductor": "Mo (bcc)", "grain_boundary": "asymmetric 33.6° boundary (-2 -13 5)/(-3 -3 2) (Σ33)", "guest": "C", "series": ["One C atom in each repeat of the asymmetric 33.6° boundary (-2 -13 5)/(-3 -3 2) (Σ33) of Mo (bcc)"], "method_of_the_energies": "Plane-wave PAW DFT in our DFT code, at 0 K, without vibrations or spin–orbit coupling. The periodic cell has 282 atoms, and two boundaries about 16 Å apart, which an inversion makes alike. r²SCAN relaxed its atoms (to 0.015 eV/Å, on a coarser mesh, and without the program's test for saddles) and its third vector. The energies are single points on a mesh of 16 k-points in the whole zone, in a single layer along the normal, with a Gaussian smearing of 0.15 eV extrapolated to none, and with the search for lower electronic states on. Those in PBEsol and RPBE are on r²SCAN's structures, scaled evenly to each method's own bulk volume. The plane waves fade out smoothly around 540 eV in r²SCAN, 510 eV in PBEsol and 510 eV in RPBE. The segregation energy is the cost of moving the guest to the boundary from the perfect crystal, so a negative one favours the boundary. In the perfect crystal the guest has the lowest of 2 forms that r²SCAN relaxed, in holes that a learned potential proposed or in an atom's place. That cell is fixed, and has 144 sites and 64 k-points. Any of the host's atoms that are gained or lost count at the bulk's energy. The clean boundary has the same cutoffs and k-points.", "method_of_the_resistance": "Landauer transmission at zero bias between two semi-infinite perfect crystals, from plane-wave PAW DFT in our DFT code, in r²SCAN, PBEsol and LAK (the meta-GGA of Lebeda, Aschebrock and Kümmel), all on one structure. The junction's potential comes from a slab of 407 atoms, with about 15 Å or more of each crystal, k-points that span 38 Å or more, a Gaussian smearing of 0.1 eV and no search for lower electronic states. Each crystal's potential comes from a bulk run of its own. The plane waves fade out smoothly around 540 eV in r²SCAN, 510 eV in PBEsol and 570 eV in LAK. The conductance per area, G, is averaged over the electrons' energies at 300 K, with the atoms at rest, and is summed over 42 inequivalent k-points in r²SCAN, on a fixed mesh of 10×8. With G₁ and G₂ the perfect crystals' ballistic conductances, the specific resistance is 1/G − (1/G₁ + 1/G₂)/2, a formula that takes the arriving electrons' directions to be randomised. 1 fΩ m² is 10⁻¹⁵ Ω m². The junction is one boundary of the periodic cell, cut midway to the next on each side, and not relaxed again. The program's second, refined self-consistent run was left out.", "structure_found_by": "The clean boundary is the lowest that r²SCAN relaxed after a search on learned potentials. The learned potential PET-MAD relaxed one C atom in each of 231 of the boundary's holes, which gave 76 unlike sites that lie within 4 Å of its plane and beside a disturbed atom. This series takes that potential's three lowest, and others spread evenly over its ranks. This one was number 8 from the lowest, and r²SCAN relaxed it, with no annealing. The guests repeat with the cell.", "tests": "For three lone O and C atoms at such boundaries in Ru and Cu, finer meshes at the boundary changed the segregation energy by at most 0.025 eV (2.5%). A finer sum over k-points, with 15 Å of each crystal in place of 11, changed the added resistance by at most 3% of itself. Thicker grains weren't tested with a guest. Without one, grains about 1.7 times as thick changed the resistance by 7% in MoSi2, by 4% in Cu and by under 2% in seven other conductors. On 15 ordered grain boundaries in 11 conductors, 25 Å of each crystal in the slab changed the resistance by at most 0.5%. As a second code, SIESTA with TBtrans repeated 21 of our smaller general boundaries and faults in PBEsol, on the same structures and by the same formula. Of those, 9 had guests, and all were drawn at random. Our DFT code's whole resistance differed from SIESTA's by a median 0.9%, and by at most 19%.", "lab_check": "We found no usable measurement of what a known amount of an impurity adds to a boundary's resistance. On elemental metals' clean boundaries this method missed its lab check, as in earlier studies, since real polycrystals resisted up to several times as much. These energies haven't been compared with measurements.", "geometry": {"chosen": "At random, from the boundaries with unlike planes on the two sides that fit a small periodic cell, are turned by over 15° and lie over 10° from a symmetric one, leaving out those near Σ3 to Σ11. It stands for a general boundary, but isn't a draw from a real film's.", "lower grain": {"plane": "(-2 -13 5)", "along_x": "[-1 -1 -3]"}, "upper grain": {"plane": "(-3 -3 2)", "along_x": "[-1 -1 -3]"}, "disorientation_deg": 33.6, "that_smallest_equivalent_rotation's_axis_from_the_boundary's_normal_deg": 90, "sigma": 33, "largest_strain_of_either_grain_in_the_plane_percent": 0.0, "r²SCAN_lattice_constants_A": [3.151, 3.151, 3.151]}, "guests_per_nm2": 0.72, "segregation_energy_eV": {"r²SCAN": -1.76, "PBEsol": -1.81, "RPBE": -1.58}, "resistance": {"r²SCAN": {"specific_resistance_fOhm_m2": 0.839, "conductance_per_fOhm_m2": 0.6016, "perfect_crystal's_ballistic_conductance_per_fOhm_m2": {"lower grain": 1.22, "upper grain": 1.21}, "percent_of_channels_reflected": {"lower grain": 50.8, "upper grain": 50.1}, "percent_that_must_reflect_for_want_of_a_channel_at_the_same_wavevector_of_this_cell": {"lower grain": 6.0, "upper grain": 4.0}, "change_in_the_resistance_on_every_other_k_point_percent": 0.8}, "PBEsol": {"specific_resistance_fOhm_m2": 0.814, "conductance_per_fOhm_m2": 0.6206, "perfect_crystal's_ballistic_conductance_per_fOhm_m2": {"lower grain": 1.27, "upper grain": 1.24}, "percent_of_channels_reflected": {"lower grain": 50.9, "upper grain": 50.1}, "percent_that_must_reflect_for_want_of_a_channel_at_the_same_wavevector_of_this_cell": {"lower grain": 5.0, "upper grain": 4.0}, "change_in_the_resistance_on_every_other_k_point_percent": 1.0}, "LAK": {"specific_resistance_fOhm_m2": 0.884, "conductance_per_fOhm_m2": 0.5758, "perfect_crystal's_ballistic_conductance_per_fOhm_m2": {"lower grain": 1.18, "upper grain": 1.17}, "percent_of_channels_reflected": {"lower grain": 51.2, "upper grain": 50.6}, "percent_that_must_reflect_for_want_of_a_channel_at_the_same_wavevector_of_this_cell": {"lower grain": 6.0, "upper grain": 5.0}, "change_in_the_resistance_on_every_other_k_point_percent": 0.6}}, "its_range_across_methods_as_percent_of_their_mean": 8.2, "resistivity_that_one_such_boundary_across_a_line_every_10_nm_would_add_uOhm_cm": {"r²SCAN": 8.39, "PBEsol": 8.14, "LAK": 8.84}, "the_clean_boundary": {"r²SCAN_energy_J_m2": 2.08, "specific_resistance_fOhm_m2": {"r²SCAN": 0.838, "PBEsol": 0.813, "LAK": 0.886}}, "added_resistance": {"fOhm_m2": {"r²SCAN": 0.0, "PBEsol": 0.001, "LAK": -0.003}, "as_percent_of_the_clean": {"r²SCAN": 0.1, "PBEsol": 0.2, "LAK": -0.3}, "agreement": "It's within our margin of 1.5% in every method.", "fOhm_m2_on_every_other_k_point": {"r²SCAN": -0.004, "PBEsol": 0.0, "LAK": -0.007}}, "the_boundary": {"about": "In r²SCAN, against the perfect crystal with as many atoms. An atom is disturbed if its dozen or so nearest neighbours lie, as a root mean square, over 0.27 Å from their places on either side. Those counts, the distances and the holes are of the host's atoms alone. A guest's neighbours reach to 1.25 times its shortest bond to another element, allowing for the atoms' sizes.", "guests": [{"height_over_the_boundary's_plane_A": 0.6, "neighbours_A": [["Mo", 2.07], ["Mo", 2.14], ["Mo", 2.29], ["Mo", 2.3], ["Mo", 2.33], ["Mo", 2.36], ["Mo", 2.4]], "Voronoi_volume_A3": 10.6, "Bader_charge_e": -1.45}], "the_guest_in_the_bulk": {"sort": "an added atom", "neighbours_A": [["Mo", 1.95], ["Mo", 1.95], ["Mo", 2.18], ["Mo", 2.18], ["Mo", 2.18], ["Mo", 2.18]], "Voronoi_volume_A3": 9.2, "Bader_charge_e": -1.56}, "farthest_that_a_host_atom_moved_A": 0.24, "with_the_guests": {"repeat's_area_A2": 139.7, "excess_volume_A3_per_A2": 0.27, "disturbed_atoms_per_nm2": 31.5, "thickness_of_their_layer_A": 5.5, "change_in_pairs_within_3.8_A_per_nm2": {"Mo–Mo": -10.0}, "shortest_distances_A": {"Mo–Mo": {"here": 2.5, "in_the_bulk": 2.73}}, "roomiest_hole's_distance_to_its_atoms_A": {"here": 2.18, "in_the_bulk": 1.76}}, "clean": {"repeat's_area_A2": 139.7, "excess_volume_A3_per_A2": 0.24, "disturbed_atoms_per_nm2": 31.5, "thickness_of_their_layer_A": 5.3, "change_in_pairs_within_3.8_A_per_nm2": {"Mo–Mo": -8.6}, "shortest_distances_A": {"Mo–Mo": {"here": 2.5, "in_the_bulk": 2.73}}, "roomiest_hole's_distance_to_its_atoms_A": {"here": 2.09, "in_the_bulk": 1.76}}}, "structure": {"repeat_in_the_plane_A": [[10.4499, 0.0, 0.0], [0.0, 13.3676, 0.0]], "lower_crystal": {"fills_the_heights_below_A": 0.0, "vectors_A": [[-5.225, 0.0, 0.0], [0.0, -13.3676, 0.0], [0.475, 5.1985, 0.2239]], "atoms_A": [["Mo", 2.375, 4.085, -0.112]]}, "atoms_between_A": [["Mo", 8.073, 9.283, 0.104], ["Mo", 2.848, 9.285, 0.106], ["Mo", 8.554, 1.113, 0.34], ["Mo", 3.327, 1.112, 0.341], ["Mo", 9.024, 6.314, 0.565], ["Mo", 3.799, 6.314, 0.566], ["Mo", 9.496, 11.511, 0.78], ["Mo", 4.27, 11.513, 0.78], ["Mo", 4.752, 3.342, 1.013], ["Mo", 9.979, 3.343, 1.014], ["Mo", 0.001, 8.54, 1.224], ["Mo", 5.226, 8.541, 1.226], ["Mo", 5.701, 0.373, 1.456], ["Mo", 0.476, 0.372, 1.459], ["Mo", 6.178, 5.568, 1.681], ["Mo", 0.954, 5.566, 1.683], ["Mo", 6.643, 10.771, 1.908], ["Mo", 1.42, 10.772, 1.912], ["Mo", 7.132, 2.601, 2.133], ["Mo", 1.903, 2.602, 2.136], ["Mo", 7.599, 7.794, 2.342], ["Mo", 2.375, 7.796, 2.346], ["Mo", 8.079, 12.998, 2.579], ["Mo", 2.851, 12.999, 2.583], ["Mo", 3.334, 4.826, 2.8], ["Mo", 8.562, 4.825, 2.801], ["Mo", 9.012, 10.026, 3.013], ["Mo", 3.787, 10.026, 3.016], ["Mo", 4.278, 1.86, 3.253], ["Mo", 9.505, 1.862, 3.269], ["Mo", 9.972, 7.049, 3.471], ["Mo", 4.745, 7.051, 3.471], ["Mo", 5.21, 12.249, 3.684], ["Mo", -0.01, 12.251, 3.688], ["Mo", 5.721, 4.087, 3.931], ["Mo", 0.495, 4.083, 3.944], ["Mo", 6.162, 9.274, 4.13], ["Mo", 0.94, 9.274, 4.131], ["Mo", 6.656, 1.117, 4.349], ["Mo", 1.427, 1.117, 4.362], ["Mo", 7.118, 6.292, 4.581], ["Mo", 1.893, 6.293, 4.582], ["Mo", 7.59, 11.503, 4.823], ["Mo", 2.356, 11.515, 4.841], ["Mo", 8.107, 3.364, 5.049], ["Mo", 2.87, 3.366, 5.053], ["Mo", 8.54, 8.529, 5.24], ["Mo", 3.315, 8.54, 5.248], ["Mo", 9.033, 0.365, 5.494], ["Mo", 3.805, 0.384, 5.501], ["Mo", 4.274, 5.547, 5.696], ["Mo", 9.506, 5.535, 5.698], ["Mo", 9.907, 10.731, 5.898], ["Mo", 4.686, 10.733, 5.905], ["Mo", 5.241, 2.66, 6.133], ["Mo", 0.015, 2.632, 6.214], ["Mo", 5.686, 7.804, 6.367], ["Mo", 0.463, 7.807, 6.368], ["Mo", 6.163, 12.992, 6.515], ["Mo", 0.912, 12.993, 6.55], ["Mo", 6.702, 4.787, 6.896], ["Mo", 1.47, 4.786, 6.9], ["Mo", 1.862, 9.954, 7.026], ["Mo", 7.08, 9.962, 7.029], ["Mo", 7.674, 1.95, 7.217], ["Mo", 2.405, 1.969, 7.225], ["Mo", 8.066, 7.062, 7.38], ["Mo", 2.845, 7.066, 7.388], ["Mo", 8.412, 12.377, 7.793], ["Mo", 3.171, 12.437, 7.796], ["Mo", 3.852, 4.009, 8.19], ["Mo", 9.083, 4.039, 8.2], ["Mo", 9.398, 9.094, 8.251], ["Mo", 4.193, 9.098, 8.259], ["Mo", 5.162, 1.186, 8.291], ["Mo", 10.303, 1.026, 8.404], ["Mo", 5.266, 6.278, 8.442], ["Mo", 0.046, 6.279, 8.449], ["Mo", 0.216, 11.37, 8.578], ["Mo", 5.413, 11.428, 8.582], ["Mo", 2.564, 5.967, 9.646], ["Mo", 7.791, 5.985, 9.65], ["C", 4.32, 13.262, 9.68], ["Mo", 7.826, 1.577, 9.686], ["Mo", 2.64, 1.469, 9.703], ["Mo", 7.892, 10.634, 9.73], ["Mo", 2.682, 10.616, 9.74], ["Mo", 1.305, 8.385, 9.974], ["Mo", 1.187, 3.731, 9.978], ["Mo", 6.521, 8.37, 9.983], ["Mo", 6.399, 3.765, 9.995], ["Mo", 6.482, 12.798, 10.405], ["Mo", 1.279, 12.774, 10.412], ["Mo", 10.211, 6.003, 10.939], ["Mo", 4.985, 6.004, 10.943], ["Mo", 10.258, 1.631, 10.952], ["Mo", 5.027, 1.652, 10.968], ["Mo", 10.279, 10.465, 11.001], ["Mo", 5.054, 10.431, 11.023], ["Mo", 8.838, 8.255, 11.471], ["Mo", 3.613, 8.243, 11.474], ["Mo", 3.563, 3.774, 11.494], ["Mo", 8.794, 3.788, 11.505], ["Mo", 8.908, 12.752, 11.564], ["Mo", 3.655, 12.727, 11.638], ["Mo", 2.139, 6.042, 12.215], ["Mo", 7.364, 6.044, 12.217], ["Mo", 7.4, 1.614, 12.279], ["Mo", 2.169, 1.614, 12.297], ["Mo", 7.418, 10.495, 12.303], ["Mo", 2.191, 10.476, 12.314], ["Mo", 0.754, 8.248, 12.86], ["Mo", 5.982, 8.249, 12.865], ["Mo", 0.747, 3.822, 12.879], ["Mo", 5.969, 3.817, 12.88], ["Mo", 0.759, 12.732, 12.986], ["Mo", 5.997, 12.734, 12.991], ["Mo", 9.754, 6.031, 13.555], ["Mo", 4.529, 6.027, 13.558], ["Mo", 9.765, 1.604, 13.601], ["Mo", 9.776, 10.486, 13.61], ["Mo", 4.54, 1.597, 13.615], ["Mo", 4.554, 10.477, 13.626], ["Mo", 8.352, 8.258, 14.221], ["Mo", 3.13, 8.251, 14.227], ["Mo", 8.346, 3.821, 14.234], ["Mo", 3.121, 3.821, 14.235], ["Mo", 8.365, 12.733, 14.275], ["Mo", 3.13, 12.725, 14.312], ["Mo", 6.915, 6.038, 14.9], ["Mo", 1.688, 6.038, 14.901], ["Mo", 6.929, 10.484, 14.942], ["Mo", 1.702, 10.483, 14.944], ["Mo", 6.922, 1.591, 14.949], ["Mo", 1.693, 1.591, 14.954], ["Mo", 0.27, 8.267, 15.578], ["Mo", 0.273, 3.809, 15.584], ["Mo", 5.501, 8.259, 15.585], ["Mo", 5.504, 3.811, 15.588], ["Mo", 0.278, 12.724, 15.627], ["Mo", 5.511, 12.718, 15.637]], "upper_crystal": {"fills_the_heights_above_A": 15.939, "vectors_A": [[0.0, -4.4559, 0.0], [5.225, 0.0, 0.0], [-1.425, 2.2279, 0.6717]], "atoms_A": [["Mo", 9.298, 6.039, 16.275]]}}, "run_times": ["relaxations of the guest in the boundary's holes, on the learned potential PET-MAD (282 atoms): 467 s on 32 vCPUs (Intel Xeon).", "r²SCAN relaxation of the boundary with its guest, in our DFT code (282 atoms): 32 s on one H200.", "r²SCAN single points of the grains' perfect crystals, in our DFT code, 2 runs (1 atoms): 9 to 13 s each on one H200.", "r²SCAN relaxation of the clean boundary, in our DFT code (280 atoms): 13 s on one H200.", "relaxations of the guest in the perfect crystal's holes, on the learned potential PET-MAD (145 atoms): 44 s on 32 vCPUs (AMD EPYC).", "r²SCAN relaxation of the guest in the perfect crystal, in our DFT code, 2 runs (144 to 145 atoms): 14 to 24 s each on one H200.", "r²SCAN single point of the perfect supercell, in our DFT code, 2 runs (144 atoms): 8 to 79 s each on one H200.", "r²SCAN single point of the guest in the perfect crystal, in our DFT code (145 atoms): 89 s on one H200.", "PBEsol relaxation of the bulk, in our DFT code (1 atoms): 7 s on 16 vCPUs (AMD EPYC).", "PBEsol single point of the guest in the perfect crystal, in our DFT code (145 atoms): 55 s on one H200.", "PBEsol single point of the perfect supercell, in our DFT code (144 atoms): 38 s on one H200.", "RPBE relaxation of the bulk, in our DFT code (1 atoms): 9 s on 16 vCPUs (AMD EPYC).", "RPBE single point of the guest in the perfect crystal, in our DFT code (145 atoms): 60 s on one H100.", "RPBE single point of the perfect supercell, in our DFT code (144 atoms): 38 s on one H200.", "r²SCAN single point of the bicrystal with its guests, in our DFT code (282 atoms): 161 s on one H200.", "PBEsol single point of the bicrystal with its guests, in our DFT code (282 atoms): 91 s on one H200.", "PBEsol single points of the grains' perfect crystals, in our DFT code (1 atoms): 11 s on one H200.", "RPBE single point of the bicrystal with its guests, in our DFT code (282 atoms): 88 s on one H200.", "RPBE single points of the grains' perfect crystals, in our DFT code (1 atoms): 14 s on one H200.", "r²SCAN single point of the bicrystal, in our DFT code (280 atoms): 155 s on one H200.", "PBEsol single point of the bicrystal, in our DFT code (280 atoms): 84 s on one H200.", "RPBE single point of the bicrystal, in our DFT code (280 atoms): 87 s on one H200.", "r²SCAN transmission in our DFT code, 2 runs (406 to 407 atoms): 482 to 502 s each on one H200.", "PBEsol transmission in our DFT code, 2 runs (406 to 407 atoms): 444 to 457 s each on one H200.", "LAK transmission in our DFT code, 2 runs (406 to 407 atoms): 516 to 528 s each on one H200.", "r²SCAN relaxation of the boundary with its guests taken out again, in our DFT code (280 atoms): 21 s on one H200."]}